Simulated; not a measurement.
{"formula": "MnAu2", "space_group": "I4/mmm", "property": "surface energy and work function", "of": {"face": "(1 0 1)", "terminations": ["half a plane of Au, with Au at 1.01 Å beneath it as cut", "half a plane of Au, with Mn at 1.07 Å beneath it as cut"]}, "method": {"name": "r²SCAN on a slab", "program": "dft", "known_error": "In our r²SCAN tests on four faces of Fe and Ni, work functions were 0.25 to 1.0 eV too low, and Fe's mean surface energy matched measurement; other magnets' are untested."}, "notes": ["The slab was started in the crystal's magnetic order, and no other was tried at the face.", "The surface stress is rough: in our test on one face of a metal, it went from 0.8 to 1.9 N/m with the mesh and the thickness.", "The moments are sizes, for each element's outermost atoms, however deep those lie. Each is within a sphere whose radius is about 0.4 of its atom's shortest bond, so a change in that bond at the face changes the value by that alone.", "The cut leaves half of one plane on each side, and a face that ends in a whole plane can have very different values.", "The cut breaks 28.3 Mn–Au (2.78 to 2.97 Å) and 15.7 Au–Au (2.81 to 2.86 Å) bonds per nm², for the two new faces together.", "The slab's two sides differ, so its energy and stress are their means, and any pair of numbers is in the order of the terminations.", "The slab is bare and stoichiometric. A learned potential (PET-OMat) chose its cut and starting positions, from which r²SCAN relaxed it, with its middle held. A reconstruction may have been missed, and no other thickness was tried.", "The values leave out spin–orbit coupling.", "The remaining notes are on the crystal's structure and ground state.", "r²SCAN can give a metal moments that are too large, or that the real one lacks, and can choose the wrong order.", "r²SCAN's large moments on Mn made several metals' volumes over 5% too large in our tests."], "caution": "The crystal's structure or ground state is in some doubt; see the notes after the results.", "structure": {"cell": {"a": 3.387, "c": 8.754}, "sites": [["Mn", "2a", 0, 0, 0], ["Au", "4e", 0, 0, 0.3396]], "relaxed_in": "r²SCAN", "starting_structure": "a calculated one from the Materials Project", "slab": {"atoms": 24, "thickness_A": 12.6, "surface_cell": {"a": 4.99, "b": 6.77, "gamma": 70.2}}}, "values": {"mean_surface_energy_J_per_m2": 1.4, "work_function_eV": [4.7, 4.36], "mean_tensile_surface_stress_averaged_over_directions_N_per_m": 0.9, "outer_atoms_move_out_from_slab_middle_A": [{"Au": -0.2}, {"Au": -0.13}], "moment_within_spheres_of_topmost_atoms_μB": [{"Mn": 4.22}, {"Mn": 4.29}], "their_moment_within_spheres_in_the_crystal_μB": [{"Mn": 4.15}, {"Mn": 4.15}]}, "ground_state": {"method": "r²SCAN", "program": "dft", "energy_above_hull_meV_per_atom": 0, "magnetic_order": "ferromagnetic", "kind_of_order_is_decided_in_this_method": false}, "notes_on_the_results": {"notes": ["Another cut of this face gives 1.35 J/m², as the mean of its two sides.", "Another cut of this face gives 1.45 J/m².", "The remaining notes are on the crystal's structure and ground state.", "The magnetic order is undecided, since the lowest states are too close to rank with confidence."]}, "run_times": {"this_property": ["The learned potential PET-OMat, first guess at the structure, which DFT may not use (3 atoms): 7 s on 4 vCPUs (Intel Xeon).", "The learned potential PET-OMat, screening and relaxations of candidate slabs, 3 runs (at most 96 atoms): from 21 s (1 face) to 74 s (12 faces) on 16 vCPUs, summing to 2.0 min.", "r²SCAN relaxation in a fixed cell, 2 runs (spin-polarised, cell with vacuum, 4 steps): 36 s (12 atoms, 121 k-points) and 49 s (15 atoms, 64 k-points) on 4 vCPUs.", "r²SCAN relaxation in a fixed cell, 3 runs (spin-polarised, cell with vacuum, 4 steps): from 37 s (12 atoms, 121 k-points) to 3.1 min (24 atoms, 48 k-points) on 16 vCPUs (AMD EPYC), summing to 4.7 min.", "r²SCAN single point, 5 runs (spin-polarised): from 31 s (3 atoms, 4,032 k-points) to 1.9 min (12 atoms, 256 k-points, cell with vacuum) on 4 vCPUs, summing to 5.3 min.", "r²SCAN single point, 4 runs (spin-polarised): from 32 s (6 atoms, 1,848 k-points) to 2.8 min (24 atoms, 88 k-points, cell with vacuum) on 16 vCPUs (AMD EPYC), summing to 5.0 min.", "Together these used 3.6 vCPU-hours.", "These runs were for 5 cuts of its faces together."]}}